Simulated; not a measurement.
{"formula": "In2Te5", "space_group": "Cc", "property": "point defect", "of": {"defect": "In vacancy", "site": ["In", "4a", 0.0111, 0.3845, 0.1692]}, "method": {"name": "r²SCAN+rVV10 supercell at one k-point, searched from several starting structures in PBEsol, corrected for its size, and set against HSE06's band edges, with the energies of the states that are stable or nearly so from a larger supercell of 112 atoms", "program": "VASP 6.6.1, with our DFT code for the band edges and the permittivity, and pydefect 0.10.1 for the correction", "known_error": "This sort of defect wasn't checked systematically, but donors' levels deeper than 0.1 eV were 0.4 eV from measured ones on average, and anion vacancies' 0.6 eV; formation energies were 0.5 eV off for Schottky and Frenkel pairs, nearly all in halides, and a like calculation of neutral oxygen vacancies was 0.8 eV off; those tests had no larger supercell."}, "notes": ["The remaining notes are on the crystal's structure and ground state.", "Without spin–orbit coupling, a narrow gap in r²SCAN+rVV10 of a compound of Sb, Te, Hg or Tl can be too wide as well as too narrow."], "caution": "Some of these results are doubtful; see the notes after them.", "structure": {"cell": {"a": 4.333, "b": 16.617, "c": 13.64, "beta": 91.17}, "sites": [["In", "4a", 0, 0.0026, 0], ["In", "4a", 0.0111, 0.3845, 0.1692], ["Te", "4a", 0.0116, 0.0102, 0.7115], ["Te", "4a", 0.024, 0.3065, 0.5897], ["Te", "4a", 0.4674, 0.3408, 0.4366], ["Te", "4a", 0.4879, 0.2701, 0.7404], ["Te", "4a", 0.4957, 0.1026, 0.458]], "relaxed_in": "r²SCAN+rVV10", "starting_structure": "a calculated one from the Materials Project"}, "values": {"host_band_gap_eV": 1.33, "stable_charges": null, "transition_levels": [{"charges": "0/-1", "above_valence_band_eV": null, "below_conduction_band_eV": null}], "formation_energy_with_fermi_level_at_valence_band_top_eV": {"0": null, "-1": 1.81}, "formation_energy_with_fermi_level_in_mid_gap_eV": 1.15, "growth_for_these_energies": {"favours_the_defect": "most", "chemical_potentials_from_elements_at_0_K_eV": {"In": -1.07}, "in_equilibrium_with": ["elemental Te"]}, "opposite_growth": {"chemical_potentials_from_elements_at_0_K_eV": {"In": -1.02}, "in_equilibrium_with": ["solid In₂Te₃ from our own calculations"], "adds_to_formation_energy_eV": 0.05}}, "ground_state": {"method": "r²SCAN+rVV10", "program": "our DFT code", "energy_above_hull_meV_per_atom": 0, "magnetic_order": "none"}, "notes_on_the_results": {"notes": ["Charges from +3 to −1 were calculated, in a supercell of 56 atoms whose images lie 10.5 Å apart. There, at one mean-value k-point, away from Γ, VASP relaxed 44 defect structures with PBEsol, and then, with r²SCAN+rVV10, the best at each charge that the defect held. A relaxation stops, often at its first step in the second functional, once it is predicted to gain under 4 meV more in the first or 8 meV in the second, and that gain is counted. One that runs out of steps may have up to 50 meV left. The size correction (after Kumagai and Oba) uses a static permittivity taken as 12 to 103 by axis. In our DFT code's perturbation theory with r²SCAN a polar vibration is too near zero in frequency to fix the permittivity, and that vibration is taken as real and very soft. Each of two sites of In had its own search through the charges. The numbers here are for the site In2, on which the defect costs least in r²SCAN+rVV10, to within 0.1 eV, in mid-gap.", "Aligned by the mean electrostatic potential, HSE06's valence-band top lies 0.15 eV below r²SCAN+rVV10's, and its conduction-band bottom 0.14 eV above r²SCAN+rVV10's, whose gap is 1.04 eV with the supercell's settings. These values leave out spin–orbit coupling, which narrows the ground state's gap by 0.09 eV. Unless it is said below, a deep level stays put while those edges move, so its depth changes by that edge's shift.", "With r²SCAN+rVV10, VASP also relaxed the states that are stable or nearly so in a larger supercell, of 112 atoms whose images lie 16.6 Å apart, and corrected them likewise. That changed their energies by +0.35 eV at +3, +0.21 eV at +2, +0.19 eV at +1 and +0.08 eV at −1. The results include those changes, while the structures and any other state's energy are the first cell's. Counting from the valence-band top, the first cell alone gave (+3/+1) at 0.03 eV; (+1/−1) unsettled at 0.61 eV.", "The level (0/−1) isn't settled: at a charge of 0, the search for a trapped hole found only one that has at most a quarter of its orbital on any one atom, and whose depth this method can't give. Such a carrier can still be a small polaron that one atom shares with its neighbours. By r²SCAN or r²SCAN+rVV10, with the self-interaction taken out, most that we examined had over two thirds of their orbital on seven atoms. Whatever that state's energy, the charges +1 and −1 cross 0.55 eV above the valence-band top and 0.77 eV below the conduction-band bottom, so the acceptor level is at least that deep.", "At a charge of +1, one Te atom nearby moves 2.8 Å, into the empty site, and then has 4 Te at 2.89 to 3.19 Å. At a charge of −1, one Te atom nearby moves 1.6 Å towards the site, and then has 2 Te at 2.82 Å.", "At a charge of +3 it or the atoms near it can rearrange, but the best such structure that was found misses being stable by 0.11 eV where it comes nearest: one Te atom nearby moves 2.8 Å, into the empty site, and then has 3 Te at 2.80 to 3.25 Å.", "At a charge of +3 and +1 at least one starting structure didn't settle, or rearranged the whole cell, and is left out.", "The levels on the other site are only for information, and are from r²SCAN+rVV10's energies in the first supercell, counted from HSE06's valence-band top. On In1 it costs 0.07 eV more in mid-gap, and has (+3/+2) at 0.37 eV; (+2/+1) at 0.42 eV; (+1/0) at 0.44 eV; (0/−1) at 0.50 eV; (−1/−3) unsettled at 0.63 eV. So a lower state on another site may have been missed.", "These further numbers aren't settled. A state at a charge of 0 isn't counted, since a carrier might trap itself more deeply. If it is counted, then by r²SCAN+rVV10's own states, at +3, +2, +1, 0 and −1, the metastable (0/−1) lies 0.35 eV above the valence-band top. At a charge of 0 the search for a trapped hole found one that is bound by 0.31 eV, but only 24% of it lies on its leading atom. The distortion that traps the hole costs 0.32 eV, so that its light would peak at 0.70 eV.", "Whether a charge more positive than 0 is stable isn't known, since that turns on an energy that this method can't give.", "These numbers aren't settled, and are only for information. The charges that came out stable are +1 and −1. With the Fermi level at the valence-band top, the formation energy came out at 0.81 eV at a charge of +3, 0.83 eV at +2, 0.70 eV at +1 and 1.80 eV or less at 0. A bound isn't a run's energy, but that of the next charge with a weakly bound carrier added. Counted from the valence-band top, the runs put the level (+1/−1) at 0.56 eV.", "At a charge of +1 it has in effect become Te on In's site beside a vacancy of Te. No barrier to that change was calculated, so a plain vacancy may persist, with other levels. Only the nearest neighbours are listed, so longer bonds may be left out. An element's sites are numbered in the order in which the structure lists them."]}, "run_times": {"this_property": ["Our DFT code, r²SCAN single point (14 atoms, 24 k-points): 15 s on 4 vCPUs (AMD EPYC).", "Our DFT code, r²SCAN single point (14 atoms, 96 k-points): 16 s on 16 vCPUs (AMD EPYC).", "Our DFT code, r²SCAN single point with band energies, 3 runs (14 atoms, 24 k-points): from 15 s (bands at 51 k-points) to 18 s (bands at 67 k-points) on 16 vCPUs (AMD EPYC), summing to 50 s.", "Our DFT code, r²SCAN single point with band energies (14 atoms, 45 k-points, bands at 4 k-points): 29 s on 4 vCPUs (AMD EPYC).", "Our DFT code, HSE06 single point with band energies (14 atoms, 45 k-points, bands at 8 k-points): 6.6 min on 32 vCPUs (AMD EPYC).", "Our DFT code, r²SCAN DFPT Γ-point phonons, permittivity and Born charges with their ground state (14 atoms, 81 k-points, 300-point k-mesh for the density and further k-points of its own for the field's response): 8.6 min on 16 vCPUs (AMD EPYC).", "Our DFT code, r²SCAN DFPT Γ-point phonons with their ground state (14 atoms, 180 k-points): 6.0 min on 16 vCPUs (AMD EPYC).", "pydefect, finite-size charge corrections, 58 runs: 2 to 6 s each on 4 vCPUs, summing to 2.9 min.", "Its runs, timed or not, include those on the perfect crystal, and any on an element, but not those behind its hull of competing phases."]}}